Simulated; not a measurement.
{"formula": "Sr3CaRhO6", "space_group": "R-3c", "property": "surface energy and band edges", "of": {"face": "(1 1 -2 0)", "termination": "2 Sr, with 2 O at 0.14 Å beneath it as cut"}, "method": {"name": "r²SCAN on a slab", "program": "dft", "known_error": "Magnets with a gap are untested, and on ten faces of other crystals ionisation energies were on average 0.8 eV too low in r²SCAN and 0.4 eV off in HSE06, and up to 1.7 and 1.1 too low."}, "notes": ["The slab was started in the crystal's magnetic order, and no other was tried at the face.", "The moments are sizes, for each element's outermost atoms, however deep those lie. Each is within a sphere whose radius is about 0.4 of its atom's shortest bond, so a change in that bond at the face changes the value by that alone.", "The cut breaks 25.0 Sr–O (2.52 to 2.77 Å) bonds per nm², for the two new faces together.", "The slab's atoms weren't shaken in DFT, so any distortion that orders the orbitals at the face may have been missed. In our tests with a U on six faces whose ions have a choice of orbitals, shaking lowered two surface energies, by 12 and 23%.", "The slab is bare and stoichiometric. A learned potential (PET-OMat) chose its cut and starting positions, from which r²SCAN relaxed it, with its middle held. A reconstruction may have been missed.", "The remaining notes are on the crystal's structure and ground state.", "r²SCAN can choose the wrong magnetic order, or give one to a crystal that really has none."], "caution": "The crystal's structure or ground state is in some doubt; see the notes after the results.", "values": {"surface_energy_J_per_m2": 0.97, "ionisation_energy_eV": 2.86, "electron_affinity_eV": 2.74, "gap_at_face_eV": 0.12, "tensile_surface_stress_averaged_over_directions_N_per_m": 0.4, "outer_atoms_move_out_from_slab_middle_A": {"Sr": -0.24}, "moment_within_spheres_of_topmost_atoms_μB": {"Rh": 0.52}, "their_moment_within_spheres_in_the_crystal_μB": {"Rh": 0.53}}, "structure": {"cell": {"a": 9.716, "c": 11.435}, "sites": [["Sr", "18e", 0.3653, 0, 0.25], ["Ca", "6a", 0, 0, 0.25], ["Rh", "6b", 0, 0, 0], ["O", "36f", 0.0238, 0.1794, 0.395]], "relaxed_in": "r²SCAN", "starting_structure": "a calculated one from the Materials Cloud three-dimensional crystals database, as copied in the data set Massive Atomic Diversity", "slab": {"atoms": 110, "thickness_A": 24.3, "surface_cell": {"a": 6.75, "b": 9.48, "gamma": 92.1}}}, "ground_state": {"method": "r²SCAN", "program": "dft", "energy_above_hull_meV_per_atom": 0, "magnetic_order": "ferromagnetic"}, "notes_on_the_results": {"notes": ["A calculation of the band edges in HSE06 failed.", "The remaining notes are on the crystal's structure and ground state.", "A distortion to a lower symmetry strains the crystal by up to 0.8% and shifts atoms by up to 0.04 Å, which is averaged out in the structure that is given.", "Without a U, the gap in r²SCAN of a compound with moments on an open d shell can be several times too narrow.", "The ground state leaves out spin–orbit coupling, which is strong on Rh, and can change or remove the moments, and with them the order and any gap."]}, "run_times": {"this_property": ["The learned potential PET-OMat, first guess at the structure, which DFT may not use (22 atoms): 13 s on 4 vCPUs (Intel Xeon).", "The learned potential PET-OMat, screening and relaxations of candidate slabs, 4 runs: from 61 s (at most 96 atoms, 1 face) to 4.2 min (at most 96 atoms, 10 faces) on 16 vCPUs (Intel Xeon), summing to 8.6 min.", "r²SCAN relaxation in a fixed cell, 9 runs (spin-polarised, cell with vacuum): from 3.1 min (66 atoms, 12 k-points, 7 steps) to 9.5 min (66 atoms, 36 k-points, 6 steps) on 16 vCPUs (AMD EPYC), summing to 44 min.", "r²SCAN relaxation in a fixed cell, 2 runs (110 atoms, 16 k-points, spin-polarised, cell with vacuum): 7.6 min (6 steps) and 9.6 min (8 steps) on 32 vCPUs (AMD EPYC).", "r²SCAN single point, 19 runs (spin-polarised): from 16 s (22 atoms, 81 k-points) to 14 min (66 atoms, 64 k-points, cell with vacuum) on 16 vCPUs (AMD EPYC), summing to 84 min.", "r²SCAN single point, 4 runs (110 atoms, 36 k-points, spin-polarised, cell with vacuum): 11 to 16 min each on 32 vCPUs (AMD EPYC), summing to 54 min.", "r²SCAN single point with band energies, 3 runs (spin-polarised): from 14 s (22 atoms, 54 k-points, bands at 1 k-point) to 11 min (66 atoms, 64 k-points, bands at 20 k-points, cell with vacuum) on 16 vCPUs (AMD EPYC), summing to 17 min.", "r²SCAN single point with band energies (22 atoms, 3×3×3 k-mesh, bands at 1 k-point, spin-polarised): 21 s on 4 vCPUs (AMD EPYC).", "r²SCAN single point with band energies, 2 runs (110 atoms, 36 k-points, bands at 14 k-points, spin-polarised, cell with vacuum): 14 min each on 32 vCPUs (AMD EPYC).", "HSE06 single point with band energies (22 atoms, 3×3×3 k-mesh, bands at 5 k-points, spin-polarised): 69 s on 16 vCPUs (AMD EPYC).", "HSE06 single point, unfinished (66 atoms, 6 k-points, spin-polarised, cell with vacuum): 5.0 h on 16 vCPUs (AMD EPYC).", "HSE06 single point, unfinished (66 atoms, 9 k-points, spin-polarised, cell with vacuum): 5.0 h on 32 vCPUs (AMD EPYC).", "HSE06 single point (44 atoms, 9 k-points, spin-polarised, cell with vacuum): 80 min on 16 vCPUs (AMD EPYC).", "HSE06 single point (66 atoms, 9 k-points, spin-polarised, cell with vacuum): 4.8 h on 32 vCPUs (AMD EPYC).", "Together these used 511 vCPU-hours.", "These runs were for 4 cuts of its faces together."]}}